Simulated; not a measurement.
{"formula": "BaZnBiAs", "space_group": "I4/mmm", "property": "electric field gradients and quadrupole couplings", "method": {"name": "r²SCAN+rVV10", "program": "dft", "known_error": "In our tests on 74 crystals, 83 quadrupole couplings of various elements lay typically 10% from the measured ones, and within 25% four times in five, though small ones can be far off."}, "notes": ["The gradients are for atoms at rest. Vzz is the tensor's principal value of largest size. A coupling is the size of eQVzz/h, for the isotope's tabulated quadrupole moment Q (Stone, IAEA, INDC(NDS)-0833, 2021, and for Bi arXiv:2503.19488). The gradients are calculated with harder PAW data than usual, which can change the gradients at elements other than Bi by about a tenth.", "Spin–orbit coupling is left out, which can move the gradients at and beside Bi. In our tests it moved some heavy elements' by next to nothing, and Bi's in Bi₂Se₃ by over half."], "caution": "Some of these results are doubtful; see the notes after them.", "values": {"sites": {"Ba": {"Vzz_1e21_V_per_m2": 1.0, "asymmetry": 0.0, "isotope": "137Ba", "quadrupole_coupling_size_MHz": 5.7, "highest_NQR_line_MHz": 2.85}, "Zn": {"Vzz_1e21_V_per_m2": 0.7, "asymmetry": 0.0, "isotope": "67Zn", "quadrupole_coupling_size_MHz": 2.08, "highest_NQR_line_MHz": 0.624}, "Bi": {"Vzz_1e21_V_per_m2": -100, "asymmetry": 0.19, "Vzz_axis": "along c", "isotope": "209Bi", "quadrupole_coupling_size_MHz": 1023, "highest_NQR_line_MHz": 170}, "As": {"Vzz_1e21_V_per_m2": -4.49, "asymmetry": 0.0, "isotope": "75As", "quadrupole_coupling_size_MHz": 33.7, "highest_NQR_line_MHz": 16.9}}}, "structure": {"cell": {"a": 4.418, "c": 23.024}, "sites": [["Ba", "4e", 0, 0, 0.1262], ["Zn", "4d", 0, 0.5, 0.25], ["Bi", "4c", 0, 0.5, 0], ["As", "4e", 0, 0, 0.3103]], "relaxed_in": "r²SCAN+rVV10", "starting_structure": "a calculated one, made by putting other elements into a structure from the Materials Project or the Crystallography Open Database and relaxing it with the learned potential PET-OMat"}, "ground_state": {"method": "r²SCAN+rVV10", "program": "dft", "energy_above_hull_meV_per_atom": 41, "magnetic_order": "none"}, "notes_on_the_results": {"notes": ["By Löwdin's projections, Bi's p orbital along the axis of Vzz holds 1.42 electrons, and the two across it 0.96 each on average. These counts move charge from anions to cations, so they compare only between sites with like neighbours, and to about 0.03 electron. In our tests such counts followed large changes of a gradient, but not always those of about 10%.", "At Ba, Zn and As, a coarser mesh of k-points may change the gradient by up to a quarter, or by 0.04 × 10²¹ V/m² where it is small.", "The remaining notes are on the crystal's structure and ground state.", "Spin–orbit coupling takes the ground state's density of states at the Fermi level from 0.12 to 0.17 per eV per atom."]}, "run_times": {"this_property": ["r²SCAN+rVV10 single point with electric field gradients, 2 runs (8 atoms, 800 eV cutoff): 31 s (800 k-points) and 56 s (2,048 k-points) on 16 vCPUs (AMD EPYC).", "r²SCAN+rVV10 single point (8 atoms, 512 k-points): 26 s on 4 vCPUs (AMD EPYC).", "Together these used 25 vCPU-minutes."]}}